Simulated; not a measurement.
{"formula": "Sc2IrCu", "space_group": "P4/mmm", "property": "Bader charges", "method": {"name": "r²SCAN, with Bader's analysis of the density", "program": "our DFT code", "known_error": "In our tests on over 100 crystals, our DFT code's and VASP's mean charges of an element differed by 0.01 e in the median, and by about 0.3 e at most, in perchlorates, where our DFT code's match a calculation with all the electrons."}, "notes": ["A Bader charge is not an oxidation state: in a salt it's usually smaller, and in an alloy it also counts how the atoms share the space.", "Our own script averages the atoms' charges, and gives any maximum of the density on a bond between two like atoms of a non-metal or metalloid to those atoms.", "Electrons between the atoms, as in an electride, count as an atom's unless the density has a maximum there.", "The values leave out spin–orbit coupling."], "values": {"mean_charges_e": {"Sc": 1.58, "Ir": -1.87, "Cu": -1.29}, "mean_basin_volumes_Å3": {"Sc": 10.4, "Ir": 25.3, "Cu": 21.0}}, "structure": {"cell": {"a": 3.188, "c": 6.605}, "sites": [["Sc", "2g", 0, 0, 0.2475], ["Ir", "1c", 0.5, 0.5, 0], ["Cu", "1d", 0.5, 0.5, 0.5]], "relaxed_in": "r²SCAN", "starting_structure": "a calculated one from the Open Quantum Materials Database"}, "ground_state": {"method": "r²SCAN", "program": "our DFT code", "energy_above_hull_meV_per_atom": 35, "magnetic_order": "none"}, "notes_on_the_results": {"notes": ["The remaining notes are on the crystal's structure and ground state.", "The crystal lies 35 meV per atom above another structure of this formula, one from the Materials Project in space group Fm-3m."]}, "run_times": {"this_property": ["Our DFT code, r²SCAN single point with Bader charges (4 atoms, 3,150 k-points): 27 s on 4 vCPUs (Intel Xeon)."]}}